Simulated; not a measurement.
{"formula": "Ba2BiSbTe5", "space_group": "Cmc2_1", "property": "Mössbauer parameters", "of": {"nucleus": "121Sb"}, "method": {"name": "r²SCAN+rVV10", "program": "dft", "known_error": "In our tests its isomer shifts missed 16 measured ones by 0.5 mm/s on average, and its quadrupole couplings missed 83 measured ones of various elements, three of them Sb's, by 10% in the median."}, "notes": ["The parameters are for atoms at rest. Velocities are for the γ ray of 37.13 keV. The coupling is eQVzz, for the ground level's tabulated quadrupole moment Q of −543 mb (Stone, IAEA, INDC(NDS)-0833, 2021).", "The isomer shift is against InSb, from the density at the nucleus by a straight line that is fitted to the measured shifts of 16 sites. In our tests that line put InSb itself at +0.47 mm/s, and not at zero. How well it ranks similar crystals hasn't been tested.", "Spin–orbit coupling is left out, which can move the gradients at and beside Bi, Sb and Te. In our tests it moved some heavy elements' by next to nothing, and Bi's in Bi₂Se₃ by over half.", "Where the asymmetry is near 1, the signs and Vzz's axis say little."], "caution": "The crystal's structure or ground state is in some doubt; see the notes after the results.", "structure": {"cell": {"a": 4.685, "b": 19.94, "c": 14.413}, "sites": [["Ba", "4a", 0, 0.1055, 0], ["Ba", "4a", 0, 0.1337, 0.3686], ["Bi", "4a", 0, 0.2157, 0.6548], ["Sb", "4a", 0, 0.4559, 0.2328], ["Te", "4a", 0, 0.0589, 0.6087], ["Te", "4a", 0, 0.2771, 0.012], ["Te", "4a", 0, 0.3215, 0.308], ["Te", "4a", 0, 0.3676, 0.6837], ["Te", "4a", 0, 0.4898, 0.9233]], "relaxed_in": "r²SCAN+rVV10", "starting_structure": "a calculated one from the Alexandria database"}, "values": {"sites": {"Sb": {"isomer_shift_mm_per_s": -6.15, "quadrupole_coupling_mm_per_s": 3.43, "Vzz_1e21_V_per_m2": 7.82, "asymmetry": 0.99}}}, "ground_state": {"method": "r²SCAN+rVV10", "program": "dft", "energy_above_hull_meV_per_atom": 54, "magnetic_order": "none"}, "notes_on_the_results": {"notes": ["At Sb the asymmetry is so near 1 that the quadrupole coupling and Vzz have no sign.", "By Löwdin's projections, Sb's valence shell holds 1.92 s and 2.76 p electrons, of which the p orbital along the axis of Vzz holds 0.87 electrons, and the two across it 0.95 each on average. These counts move charge from anions to cations, so they compare only between sites with like neighbours, and to about 0.03 electron. In our tests an imbalance of under 0.2 electron followed the gradient poorly. In a few test crystals an s electron was worth about −19 mm/s of shift, and a p electron +1.", "The remaining notes are on the crystal's structure and ground state.", "The ground state's bands, in r²SCAN+rVV10, touch or overlap only slightly, and that functional can close a real gap.", "Spin–orbit coupling takes the ground state's density of states at the Fermi level from 0.08 to 0.17 per eV per atom."]}, "run_times": {"this_property": ["r²SCAN+rVV10 single point with electric field gradients, 2 runs (18 atoms): 36 s (144 k-points) and 2.0 min (432 k-points) on 16 vCPUs.", "r²SCAN+rVV10 single point (18 atoms, 144 k-points): 55 s on 16 vCPUs (AMD EPYC).", "Together these used 56 vCPU-minutes."]}}